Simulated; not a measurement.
{"formula": "BaAu2Bi4", "space_group": "P4_2/mnm", "property": "plasma frequency and Fermi velocity", "method": {"name": "r²SCAN+rVV10", "program": "The DFT code and BoltzTraP2 26.3.1", "known_error": "In our tests on 28 metals, its plasma frequencies missed the measured ones by 13% in the median and were mostly too high, most of all in the magnets Fe and FeSn, at 1.7 and 2.6 times the measured."}, "notes": ["BoltzTraP2 interpolated the bands from 896 irreducible k-points. The sums over the Fermi surface are at 300 K, without spin–orbit coupling. The plasma frequency is Drude's, unscreened. All electrons are taken to have one mean free path λ, which isn't calculated. Correlations that make electrons heavier are left out."], "caution": "The crystal's structure or ground state is in some doubt; see the notes after the results.", "values": {"plasma_frequency_eV": 3.35, "rms_fermi_velocity_1e5_m_per_s": 5.2, "resistivity_times_mean_free_path_1e-16_ohm_m2": 25.2, "lowest_plasma_frequency_eV": 3.14, "highest_plasma_frequency_eV": 3.45, "resistivity_times_mean_free_path_along_best_axis_1e-16_ohm_m2": 23.2, "resistivity_times_mean_free_path_along_worst_axis_1e-16_ohm_m2": 30.3}, "structure": {"cell": {"a": 9.472, "c": 4.59}, "sites": [["Ba", "2a", 0, 0, 0], ["Au", "4f", 0.2869, 0.2869, 0], ["Bi", "8i", 0.1866, 0.5808, 0]], "relaxed_in": "r²SCAN+rVV10", "starting_structure": "a calculated one from the Alexandria database"}, "ground_state": {"method": "r²SCAN+rVV10", "program": "dft", "energy_above_hull_meV_per_atom": 68, "magnetic_order": "none"}, "notes_on_the_results": {"notes": ["The plasma frequency is 3.45 eV in the ab plane and 3.14 along c, with a root mean square of 3.35. On their own k-mesh, these sums have 0.47 states per eV and atom at the Fermi level.", "The resistivity times λ is 23.2 × 10⁻¹⁶ Ω m² in the ab plane and 30.3 along c, with a harmonic mean of 25.2.", "The remaining notes are on the crystal's structure and ground state.", "Learned potentials relaxed some other structures of this formula and put them higher, and DFT didn't calculate them, so one may still be lower."]}, "run_times": {"this_property": ["r²SCAN+rVV10 single point with band energies, 9 runs (14 atoms, 108 k-points): from 6 s (bands at 30 k-points) to 46 s (bands at 320 k-points) on 16 vCPUs, summing to 4.2 min.", "BoltzTraP2, band interpolation and Boltzmann transport, 5 runs (14 atoms, 6 bands): from 2 s (30 irreducible k-points) to 7 s (896 irreducible k-points) on 4 vCPUs (Intel Xeon), summing to 19 s.", "Together these used 68 vCPU-minutes."]}}